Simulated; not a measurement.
{"formula": "NaLi3(NH2)4", "space_group": "I-4", "property": "surface energy and band edges", "of": {"face": "(0 0 1)", "terminations": ["half a plane of Na, with 2 H at 0.94 Å beneath it as cut", "half a plane of Na, with 2 H at 0.94 Å beneath it as cut"]}, "method": {"name": "r²SCAN on a slab, with HSE06 for the band edges that are marked so", "program": "dft", "known_error": "In our tests on ten faces, ionisation energies were on average 0.4 eV off in HSE06 and 0.8 in r²SCAN, and up to 1.1 and 1.7 too low (MgO), and seven faces' affinities 0.3 and 0.4 eV off on average, and up to 0.9 and 1.2; the surface energy is untested."}, "notes": ["The band edges are the crystal's own, and leave out the face's states in the gap, which either side may hold.", "The cut leaves half of one plane on each side, and a face that ends in a whole plane can have very different values.", "The cut breaks 8.0 Na–N (2.48 Å) bonds per nm², for the two new faces together.", "The slab's two sides end in the same planes, but their atoms may lie differently, so its energy and stress are their means, and any pair of numbers has one for each.", "The slab is bare and stoichiometric. A learned potential (PET-OMat) chose its cut and starting positions, from which r²SCAN relaxed it, with its middle held. A reconstruction may have been missed.", "The remaining notes are on the crystal's structure and ground state.", "The gap in r²SCAN is typically 20 to 30% too narrow, by our tests."], "caution": "Some of these results are doubtful; see the notes after them.", "values": {"mean_surface_energy_J_per_m2": 0.19, "ionisation_energy_eV": [4.23, 4.24], "electron_affinity_eV": [1.03, 1.03], "ionisation_energy_hse06_eV": [4.89, 4.89], "electron_affinity_hse06_eV": [0.72, 0.72], "filled_surface_states_above_valence_top_eV": 0.28, "mean_tensile_surface_stress_averaged_over_directions_N_per_m": -0.1, "outer_atoms_move_out_from_slab_middle_A": [{"Na": -0.99}, {"Na": -0.99}]}, "structure": {"cell": {"a": 4.993, "c": 11.474}, "sites": [["Na", "2a", 0, 0, 0], ["Li", "2c", 0, 0.5, 0.25], ["Li", "4e", 0, 0, 0.2386], ["N", "8g", 0.2322, 0.2584, 0.3519], ["H", "8g", 0.0771, 0.6767, 0.6383], ["H", "8g", 0.0958, 0.2566, 0.4184]], "relaxed_in": "r²SCAN", "starting_structure": "a calculated one from the Materials Project", "slab": {"atoms": 96, "thickness_A": 17.2, "surface_cell": {"a": 7.06, "b": 7.06, "gamma": 90.0}}}, "ground_state": {"method": "r²SCAN", "program": "dft", "energy_above_hull_meV_per_atom": 0, "magnetic_order": "none"}, "notes_on_the_results": {"notes": ["Relaxing moves Na atoms by up to 2.1 Å, so the values are of a face that has rearranged, and may no longer end as it was cut."]}, "run_times": {"this_property": ["The learned potential PET-OMat, first guess at the structure, which DFT may not use (16 atoms): 15 s on 4 vCPUs (AMD EPYC).", "The learned potential PET-OMat, screening and relaxations of candidate slabs, 4 runs (at most 128 atoms): from 4.1 min (1 face) to 20 min (13 faces) on 16 vCPUs, summing to 38 min.", "r²SCAN relaxation in a fixed cell, 4 runs (9 k-points, cell with vacuum): from 33 s (64 atoms, 6 steps) to 77 s (96 atoms, 8 steps) on 16 vCPUs (Intel Xeon), summing to 3.8 min.", "r²SCAN single point, 21 runs: from 5 s (64 atoms, 4 k-points, cell with vacuum) to 9.3 min (160 atoms, 54 k-points, cell with vacuum) on 16 vCPUs, summing to 29 min.", "r²SCAN single point, 4 runs: from 9 s (16 atoms, 63 k-points) to 17 s (32 atoms, 45 k-points) on 4 vCPUs (Intel Xeon), summing to 53 s.", "r²SCAN single point with band energies, 2 runs (96 atoms, 9 k-points, bands at 20 k-points, cell with vacuum): 46 to 87 s each on 16 vCPUs (Intel Xeon).", "r²SCAN single point with band energies, 2 runs (16 atoms, bands at 1 k-point): 5 s (32 k-points) and 8 s (75 k-points) on 4 vCPUs (Intel Xeon).", "HSE06 single point, 3 runs: from 7 s (16 atoms, 32 k-points) to 57 s (64 atoms, 4 k-points, cell with vacuum) on 16 vCPUs (Intel Xeon), summing to 1.9 min.", "Together these used 20 vCPU-hours.", "These runs were for 6 cuts of its faces together."]}}